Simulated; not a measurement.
{"formula": "Pb2(BO3)Br", "space_group": "P321", "property": "Raman spectrum", "method": {"name": "harmonic modes at Γ, from force constants, Born charges and Raman tensors by perturbation theory in r²SCAN, with Placzek's formula for a powder's areas at 532 nm and 300 K, off resonance", "program": "The DFT code, with our own scripts for the modes, their symmetries and their areas", "known_error": "In our tests on 40 insulators, half of 110 measured Raman lines were met within 1.4%, and nine in ten within 7%; the line of largest area was the one that is measured strongest in 8 of 10 crystals (whose spectra we took from memory), and no efficiency was set against a measured one."}, "notes": ["Strongest means of largest area. Widths aren't calculated, and a narrow line may stand taller.", "The vibrations are calculated without spin–orbit coupling, which can shift them with such heavy atoms.", "Stability away from Γ wasn't calculated.", "The remaining notes are on the crystal's structure and ground state.", "The gap in r²SCAN is typically 20 to 30% too narrow, by our tests.", "With spin–orbit coupling a gap in r²SCAN is usually too narrow, so it needn't be nearer the real one than the gap without."], "structure": {"cell": {"a": 4.99, "c": 6.79}, "sites": [["Pb", "2d", "1/3", "2/3", 0.21], ["B", "1a", 0, 0, 0], ["O", "3e", 0.7238, 0, 0], ["Br", "1b", 0, 0, 0.5]], "relaxed_in": "r²SCAN", "starting_structure": "a calculated one from the Open Quantum Materials Database"}, "values": {"lines_allowed_by_symmetry": 8, "strongest_line_cm-1": 73, "strongest_line_percent_of_area": 51, "strongest_line_efficiency_1e-9_per_cm_per_sr": 380, "total_efficiency_1e-9_per_cm_per_sr": 750, "lines": [{"frequency_cm-1": 62, "symmetry": "E", "area_percent_of_strongest": 18, "kinetic_energy_and_motion": "Br 77%, Pb 15%"}, {"frequency_cm-1": 73, "symmetry": "E", "area_percent_of_strongest": 100, "kinetic_energy_and_motion": "Pb 84%"}, {"frequency_cm-1": 134, "symmetry": "A1", "area_percent_of_strongest": 60, "kinetic_energy_and_motion": "Pb 100%"}, {"frequency_cm-1": 308, "symmetry": "E", "area_percent_of_strongest": 6, "kinetic_energy_and_motion": "O 86%; stretches Pb–O"}, {"frequency_cm-1": 1216, "symmetry": "E", "area_percent_of_strongest": 9, "kinetic_energy_and_motion": "B 75%, O 25%; stretches B–O antisymmetrically"}], "other_lines_cm-1": [144, 603, 920], "optical_modes_by_where_symmetry_allows_them": {"Raman": "2A1", "infrared": "4A2", "Raman and infrared": "6E"}, "mean_electronic_permittivity": 4.0}, "ground_state": {"method": "r²SCAN", "program": "dft", "energy_above_hull_meV_per_atom": 0, "magnetic_order": "none"}, "notes_on_the_results": {"notes": ["Of the 8 lines, 5 are described in full. What is described has about 99% of the area, and takes in every line that has 3% of the strongest one's area or more.", "Polar modes are given at their transverse frequencies, with only the Raman area that is scattered near those. Their longitudinal and oblique waves scatter at other frequencies, up to 1272 cm⁻¹, and are left out of the lines, the total and the shares."]}, "run_times": {"this_property": ["r²SCAN DFPT Γ-point phonons, permittivity and Born charges with their ground state (7 atoms, 100 k-points, 144-point k-mesh for the field's response in a reduced basis): 2.4 min on 16 vCPUs (AMD EPYC).", "r²SCAN DFPT Raman tensors and χ⁽²⁾ with their ground state (7 atoms, 48 k-points, 144-point k-mesh for the field's response in a reduced basis): 5.8 min on 16 vCPUs (Intel Xeon).", "Together these used 2.2 vCPU-hours."]}}